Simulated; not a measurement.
{"formula": "K5AuBr4", "space_group": "C2/m", "property": "Bader charges", "method": {"name": "r²SCAN+rVV10, with Bader's analysis of the density", "program": "our DFT code", "known_error": "In our tests on over 100 crystals, our DFT code's and VASP's mean charges of an element differed by 0.01 e in the median, and by about 0.3 e at most, in perchlorates, where our DFT code's match a calculation with all the electrons."}, "notes": ["A Bader charge is not an oxidation state: in a salt it's usually smaller, and in an alloy it also counts how the atoms share the space.", "Our own script averages the atoms' charges, and gives any maximum of the density on a bond between two like atoms of a non-metal or metalloid to those atoms.", "The values leave out spin–orbit coupling.", "The remaining notes are on the crystal's structure and ground state.", "In our tests on compounds of Rh, Ir, Pd, Pt or Au with oxygen or a halogen, the gap in r²SCAN+rVV10 was typically 30 to 50% narrower than HSE06's, which may itself be too wide.", "With spin–orbit coupling a gap in r²SCAN+rVV10 is usually too narrow, so it needn't be nearer the real one than the gap without."], "values": {"mean_charges_e": {"K": 0.83, "Au": -0.8, "Br": -0.84}, "mean_basin_volumes_Å3": {"K": 21.9, "Au": 51.0, "Br": 47.7}}, "structure": {"cell": {"a": 15.393, "b": 4.618, "c": 11.366, "beta": 119.62}, "sites": [["K", "2a", 0, 0, 0], ["K", "4i", 0.2006, 0, 0.8021], ["K", "4i", 0.3981, 0, 0.6014], ["Au", "2c", 0, 0, 0.5], ["Br", "4i", 0.2009, 0, 0.2992], ["Br", "4i", 0.4008, 0, 0.1006]], "relaxed_in": "r²SCAN+rVV10", "starting_structure": "a calculated one from the Alexandria database"}, "ground_state": {"method": "r²SCAN+rVV10", "program": "our DFT code", "energy_above_hull_meV_per_atom": 30, "magnetic_order": "none"}, "run_times": {"this_property": ["Our DFT code, r²SCAN+rVV10 single point with Bader charges (10 atoms, 108 k-points): 10 s on 16 vCPUs (AMD EPYC)."]}}